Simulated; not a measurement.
{"film": "amorphous In–Ga–Zn oxide (In:Ga:Zn = 5:1:3)", "defect": "one added H", "series": "Added H atoms in amorphous In–Ga–Zn oxide (In:Ga:Zn = 5:1:3), from site to site", "method": "Plane-wave PAW DFT in our DFT code, at the one k-point (¼, ¼, ¼) and at the film's own fixed lattice. r²SCAN found the structures, with the middle of a smooth cutoff at 330 eV in the searches and then at 540 eV. HSE06, DD-PBE0 and HISS are single points at those structures, at 510 eV. DD-PBE0 has 1/ε∞ = 0.255 of exact exchange, by the film's calculated ε∞, and HISS is a double range-separated hybrid. An even number of electrons was relaxed without spin, and then tested for a lower magnetic state in r²SCAN, but in the hybrids only at saddles with a narrow gap. \"HSE06, relaxed\" is no single point, but has each structure converged again in HSE06. At each charge DFT relaxed starting structures about the site, and for a full shell that stayed there a learned potential proposed more. The lowest form at the site was taken, which needn't be the lowest in the cell. Where hops were searched, it then settled, step by step, into any lower minimum that it reaches with its electrons kept, either over less than 0.2 eV or, if that minimum is no hop away, by a way no higher than its lowest hop. Values are for the settled form unless they say otherwise. H was searched throughout one sphere, of radius 3.5 Å about an O, so its forms lie at different places. At +1 it's a hydroxyl. At −1 it was searched as H⁻ on metal, and separately as a hydroxyl beside two electrons that metals trap within 4.2 Å of the H, and a level takes the lower of those in each method unless it says otherwise. That second search mostly began by drawing two metals together as the O between them made way. It had no learned potential, hops or settling, so how fast its form arises is unknown, and charge 0 wasn't started from it. A formation energy has the Fermi level at the conduction edge, counts O from ½O₂ and H from ½H₂ at rest, and has Kumagai and Oba's correction for a charge's images. A level (q/q′) is the Fermi level at which those charges tie. Levels are counted from the same method's conduction edge in the perfect cell, with its atoms at rest, so a negative one is in the gap and a positive one in the band. That edge is at Γ, from a 2×2×2 mesh. Electrons that spread over more than a quarter of the atoms are the band's, and give no value. Atoms' shares and charges, lengths and harmonic wavenumbers are r²SCAN's. A free energy adds the ideal gas and three modes for each atom that comes or goes, and no other change in the film's vibrations or edges. To see whether the glass itself had relaxed, each full shell's form was undone, with any missing O put back in the best of up to 25 holes. A form one hop away wasn't, and may include such a gain. It's the end of one of the lowest few hops, and others may end lower. In, Ga and Zn count as bonded to O within 2.65, 2.35 and 2.5 Å, and to H within 2.45, 2.2 and 2.25. A bond to O is broken or made if it passes that by 0.15 Å on both sides. Coordinates are in Å from the O, the vacant site, the H or the middle of two H.", "film's_making": "The film is modelled by 6 cubic, periodic and stoichiometric cells of 168 atoms, with no surface and no hydrogen of their own. A learned potential cooled each from a melt, at 10 K/ps from 1,900 to 700 K, at no pressure. 2 more of this film's cells were dropped for beginning to crystallise. r²SCAN relaxed the cells to zero pressure, though a cube keeps a shear stress of about 1 GPa, and aged them: it put a vacancy (neutral, and +2) or a proton at each O, or a hydride beside each metal atom, relaxed, undid that and relaxed again, and kept any form that was over 0.04 eV lower with no O–O or metal–metal bond. A wider search can still find lower ones. A sputtered or ALD film isn't made so, and its structure may differ.", "known_errors": "At 34 sites r²SCAN's search was repeated with twice the effort and another seed. Of their 60 forms, 49 kept their energy within 0.05 eV. Seven came out lower, by up to 0.4 eV (about 30% of r²SCAN's gap), and four higher, by up to 0.75. Forms in five compositions were relaxed again in cells eight times as large, in r²SCAN at the lower cutoff and with no new search. Some bare vacancies then gave their electrons to the band, and fell by 0.4 to 1.5 eV (30% of r²SCAN's gap or more), so the small cell can hold forms that a film wouldn't. They were all three neutral ones whose filled level lay within 0.3 eV of the conduction edge, three of 13 from there to 0.7, and seven of nine at +1 within 0.6, but none of 13 deeper forms. With electrons kept at the defect, 39 levels moved by 0.05 eV (root mean square; 4% of that gap), and 81 formation energies by 0.06, but 20 others, in which more than five atoms move over 0.5 Å, by 0.18 (15%). At the same structures, 16 r²SCAN levels differed in VASP by 0.04 eV, and 40 formation energies by 0.07 (root mean squares; 3 and 5% of the gap). From each method's conduction edge, 29 levels lay on average 0.57 eV higher in r²SCAN than in the RPA with G₀W₀'s edge, and 0.40 higher in HSE06 (19 and 14% of G₀W₀'s gap). DD-PBE0's and HISS's differed from the RPA's by 2 and 5% of it (root mean squares), though their gaps are 17% wider. Those tests were made before the hydroxyl was searched at −1. With about twice the starts its energy stayed within 0.05 eV at 17 of 24 sites, fell at six, by up to 0.3 eV (about 25% of r²SCAN's gap), and rose at one, by 0.4. A site then also starts from the whole cell's other minima, which lowered about one in eight, by a median of 0.3 eV and up to 1.2. Others may be missed by as much. In cells eight times as large, 20 forms with two electrons trapped beside one H were relaxed again too. Five of the nine whose filled level lay over r²SCAN's conduction edge or within 0.3 eV of it gave them to the band, but none of 11 deeper ones. With their electrons kept, their levels moved by 0.05 eV (root mean square; 3% of r²SCAN's gap). With the hydroxyl, 13 r²SCAN levels differed in VASP by 0.02 eV (2% of the gap), and 11 lay on average 0.57 eV over the RPA's, HSE06's 0.36 over, DD-PBE0's 0.04 under and HISS's 0.06 over (19, 12, 1 and 2% of G₀W₀'s gap). The correction for images puts its whole charge at the H, which by a model of two point charges lowers its level by about 0.02 eV.", "lab_check": "We found no measured thermodynamic level or formation energy of this defect in an amorphous film, so those and their trends with composition are unchecked. r²SCAN and HSE06 make H a shallow donor in crystalline ZnO, In₂O₃ and β-Ga₂O₃, as H or muonium is observed to be, while DD-PBE0 and HISS put its (+1/−1) level 0.3 eV under β-Ga₂O₃'s conduction edge. In dense amorphous InGaZnO₄ each method makes the lowest H⁺ stabler than the lowest H⁻ up to the conduction edge, in all eight cells, and in HSE06 no neutral atom was stable at any of 58 sites, as measured carriers and muons imply. A hydroxyl beside two trapped electrons, which was searched after that check, is stabler than the cell's lowest H⁺ at the edge in one of them in DD-PBE0 and HISS, and in none in r²SCAN or HSE06. With no bar set, H⁻'s filled level there (at the 50 or so sites where it stood out from the valence band) was on average 27% shallower in HSE06 than a measured state that grows with H but may be OH's, and 3 to 6% deeper in HISS and DD-PBE0. Five of hydrogen's harmonic wavenumbers in crystalline ZnO and In₂O₃ were 5.3% from measured ones in r²SCAN (root mean square, with the stretches' anharmonicity taken out), which just misses our bar of 5%. HSE06's gap of amorphous InGaZnO₄ is 21% under measured ones, and DD-PBE0's and HISS's are 8 to 9% over.", "cell": {"atoms": "In40 Ga8 Zn24 O96", "side_Å": 12.89, "film's_density_g/cm³": 6.31}, "site": "cell 6, site 143, an O that was chosen at random, apart from its cell's others", "cell's_gap_eV": {"r²SCAN": 1.07, "HSE06": 2.14, "DD-PBE0": 2.88, "HISS": 3.07, "HSE06, relaxed": 2.16}, "calculated_static_permittivity_in_the_correction": 14.3, "charges": [{"charge": "+1", "starting_structures": "57, of which 8 went to another place or bonding", "hydrogen_is": "a hydroxyl", "hydrogen": [{"nearest_O_Å": 1.042, "next_O_Å": 1.46, "between_those_O_Å": 2.5, "nearest_O's_metals": "In at 2.12 Å (5 O), In at 2.25 Å (6 O), In at 2.44 Å (6 O)", "Bader_charge_e": 0.62}], "from_the_chosen_site_Å": 3.0, "film's_change": {"furthest_move": "O by 0.62 Å", "move_over_0.5_Å": "2 O", "bonds_broken": "2 In–O", "bonds_made": "1 In–O"}, "atoms_within_3.5_Å_xyz": "H 0.00 0.00 0.00; O 0.30 -1.00 -0.08; O -0.46 1.38 0.16; O 2.32 0.65 0.69; In -1.31 -1.96 -1.05; In 1.46 -1.17 1.85; In 2.35 -0.37 -1.24; In -1.49 1.10 2.03; In -2.06 1.48 -1.25; In 1.18 2.52 0.91; O -0.34 -0.56 2.96; O -1.92 -0.29 -2.33; O 1.10 -1.09 -2.80; O -3.11 0.82 0.49", "H's_wavenumbers_cm⁻¹": [2246, 1348, 1178], "formation_energy_eV": {"r²SCAN": -1.34, "HSE06": -1.17, "DD-PBE0": -0.85, "HISS": -0.79, "HSE06, relaxed": -1.13}, "of_which_the_images'_correction_in_r²SCAN_eV": 0.08}, {"charge": "0", "searched_without": "any start from the hydroxyl beside trapped electrons, which with one electron may be a form too, and the lowest", "starting_structures": "2, of which 1 trapped their charge elsewhere in the film and 1 gave electrons to the conduction band", "no_form": "r²SCAN found none here, and the hybrids weren't tried."}, {"charge": "−1", "searched_as": "H⁻ on metal", "starting_structures": "45, of which 6 went to another place or bonding and 11 gave electrons to the conduction band", "hydrogen_is": "H on metal", "hydrogen": [{"nearest_O_Å": 2.514, "its_metals": "In at 1.81 Å (4 O), In at 1.90 Å (5 O)", "Bader_charge_e": -0.44}], "from_the_chosen_site_Å": 2.39, "film's_change": {"furthest_move": "O by 1.63 Å", "move_over_0.5_Å": "3 O and 1 Zn", "bonds_broken": "2 In–O and 1 Zn–O", "bonds_made": "1 In–O and 3 Zn–O"}, "atoms_within_3.5_Å_xyz": "H 0.00 0.00 0.00; In -1.13 -0.47 1.34; In 1.36 1.27 -0.37; O 1.22 0.14 -2.19; O -0.50 2.41 -0.80; Zn -1.64 1.07 -1.83; O -1.44 -2.26 0.29; O 0.33 -0.51 2.81; O -2.00 1.38 1.67; O 3.08 -0.05 0.32; O 1.74 2.06 1.78; O 1.66 -2.77 -0.41; O -1.88 -0.82 -2.55; Zn -1.26 3.01 0.85; In 1.75 -1.84 -2.23; Zn -1.55 -2.52 -1.72", "H's_wavenumbers_cm⁻¹": [1733, 805, 466], "highest_filled_Kohn–Sham_level_with_over_8%_on_H,_where_near_or_over_the_valence_edge_eV": {"HSE06": -1.91, "DD-PBE0": -2.64, "HISS": -2.75, "HSE06, relaxed": -1.97}, "formation_energy_eV": {"r²SCAN": 1.27, "HSE06": 1.23, "DD-PBE0": 0.9, "HISS": 0.93, "HSE06, relaxed": 1.19}, "of_which_the_images'_correction_in_r²SCAN_eV": 0.11, "a_lower_form_one_hop_away": {"hop": "from H on metal to a hydroxyl", "barrier_in_r²SCAN_eV": 0.91, "formation_energy_eV": {"r²SCAN": 0.84, "HSE06": 0.76, "DD-PBE0": 0.47, "HISS": 0.72}}, "to_add_for_a_free_energy_eV": {"for its H, against 0.05 bar of H₂": {"100 °C": 0.3}}}, {"charge": "−1", "searched_as": "a hydroxyl beside two trapped electrons", "starting_structures": "97, of which 67 gave electrons to the conduction band, 9 trapped their charge elsewhere in the film and 4 went to another place or bonding, but the structure given came from a search of the whole cell, whose runs are in that one's record", "hydrogen_is": "a hydroxyl", "hydrogen": [{"nearest_O_Å": 1.007, "next_O_Å": 1.63, "between_those_O_Å": 2.61, "nearest_O's_metals": "Zn at 2.02 Å (5 O), In at 2.17 Å (5 O), In at 2.54 Å (6 O)", "Bader_charge_e": 0.62}], "trapped_electrons": {"of_the_highest_filled_level": "In with 3 O has 22% (and gains 0.72 e), Zn with 3 O has 18% (and gains 0.39 e)", "closest_of_those_metals": "In–Zn at 2.54 Å, against 3.51 in the perfect film"}, "from_the_chosen_site_Å": 3.33, "film's_change": {"furthest_move": "O by 1.33 Å", "move_over_0.5_Å": "1 O and 1 In", "bonds_broken": "2 In–O, 1 Ga–O and 1 Zn–O", "bonds_made": "1 Ga–O"}, "atoms_within_3.5_Å_xyz": "H 0.00 0.00 0.00; O 0.72 0.20 -0.67; O -1.40 -0.54 0.66; Zn 1.25 -1.74 -0.85; In -0.43 0.72 -2.44; Ga -2.15 -1.51 -0.86; O -0.54 -2.58 -0.90; O -2.28 0.19 -1.67; In -2.35 1.33 0.92; O 1.94 0.07 2.10; Zn 0.51 2.94 -0.40; In 2.98 0.76 0.34; O -0.79 2.83 1.04; Zn -1.62 -1.70 2.13; O 1.73 -2.63 0.87; O 1.98 2.50 0.86; Ga 1.58 -1.69 2.46; O 0.64 2.54 -2.25; O 3.25 -0.99 -0.79", "H's_wavenumbers_cm⁻¹": [2903, 1167, 1024], "trapped_electrons'_Kohn–Sham_level_eV": {"r²SCAN": -0.12, "HSE06": -0.66, "DD-PBE0": -1.34, "HISS": -1.17, "HSE06, relaxed": -0.72}, "formation_energy_eV": {"r²SCAN": 0.52, "HSE06": 0.33, "DD-PBE0": 0.01, "HISS": -0.03, "HSE06, relaxed": 0.3}, "of_which_the_images'_correction_in_r²SCAN_eV": 0.09, "to_add_for_a_free_energy_eV": {"for its H, against 0.05 bar of H₂": {"100 °C": 0.43}}}], "level_(+1/−1)_from_the_conduction_edge_eV": {"r²SCAN": 0.93, "HSE06": 0.75, "DD-PBE0": 0.43, "HISS": 0.38, "HSE06, relaxed": 0.72}, "that_level_with_each_form_at_−1_eV": {"searched as H⁻ on metal": {"r²SCAN": 1.3, "HSE06": 1.2, "DD-PBE0": 0.88, "HISS": 0.86, "HSE06, relaxed": 1.16}, "searched as a hydroxyl beside two trapped electrons": {"r²SCAN": 0.93, "HSE06": 0.75, "DD-PBE0": 0.43, "HISS": 0.38, "HSE06, relaxed": 0.72}}, "that_level_with_the_lower_forms_one_hop_away_eV": {"r²SCAN": 0.93, "HSE06": 0.75, "DD-PBE0": 0.43, "HISS": 0.38, "HSE06, relaxed": 0.72}, "stable_charge_at_the_conduction_edge,_before_any_hop": {"r²SCAN": "+1", "HSE06": "+1", "DD-PBE0": "+1", "HISS": "+1", "HSE06, relaxed": "+1"}, "those_methods_agree_on_it": true, "notes": ["In the first form at −1, the film doesn't go back once the defect is undone, but in r²SCAN stays 0.12 eV over where it began.", "In the second form at −1, in r²SCAN, the highest filled level lies over the conduction edge or within 0.3 eV of it, so in a larger cell the band may take its electrons."], "note_on_the_runs": "A run of rough relaxations has up to four, with the time of all and the steps of the longest.", "run_times": ["rough r²SCAN relaxations of a search, in our DFT code, 34 runs (168 to 169 atoms): 57 to 603 s each on 8 vCPUs (AMD EPYC, Intel Xeon).", "relaxations with a learned potential, and not DFT, 2 runs (169 atoms): 7 s each on one shared H100.", "r²SCAN relaxation and single point, in our DFT code, 7 runs (168 to 169 atoms): 214 to 697 s each on 8 vCPUs (AMD EPYC, Intel Xeon).", "single points in HSE06, DD-PBE0, HISS, with the search for lower states, in our DFT code, 3 runs (168 to 169 atoms): 38 to 61 s each on one H200.", "HSE06 relaxation and single point, in our DFT code, 3 runs (168 to 169 atoms): 20 to 23 s each on one H200.", "r²SCAN force constants by finite differences, in our DFT code, 3 runs (169 atoms): 234 to 940 s each on 8 vCPUs (AMD EPYC, Intel Xeon).", "the molecule H₂ in each method, in our DFT code (2 atoms): 44 s on one H200.", "rough r²SCAN relaxations of a search, in our DFT code, 27 runs (168 to 169 atoms): 122 to 3,025 s each on 4 vCPUs (AMD EPYC, Intel Xeon).", "single points in HSE06, DD-PBE0, HISS, with the search for lower states, in our DFT code (169 atoms): 41 s on one H100.", "HSE06 relaxation and single point, in our DFT code (169 atoms): 32 s on one H100.", "single points in r²SCAN, HSE06, DD-PBE0, HISS, with the search for lower states, in our DFT code (168 atoms): 125 s on one H200.", "single points in HSE06, with the search for lower states, in our DFT code (168 atoms): 42 s on one H200."]}